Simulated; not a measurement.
{"formula": "LaCu2As2O4Se2", "space_group": "C2/m", "property": "magnetic ground state among collinear orders", "method": {"name": "r²SCAN", "program": "dft", "known_error": "On oxides and halides that come out as metals without a U in our tests, it told rightly whether a magnet has a net moment or is an antiferromagnet in 25 of 44, and gave moments to 32 of 38 that have no magnetic order. Its competing phases and elements may have used any of our builds. Put on one zero, their energies agreed within 0.13 meV per atom in nine of ten, but about one magnetic run in fifty ended in another state."}, "structure": {"cell": {"a": 5.833, "b": 5.776, "c": 11.807, "beta": 97.94}, "sites": [["La", "2a", 0, 0, 0], ["Cu", "4h", 0, 0.268, 0.5], ["As", "4i", 0.4664, 0, 0.2037], ["O", "8j", 0.1699, 0.2785, 0.8789], ["Se", "4i", 0.2076, 0, 0.3845]], "relaxed_in": "r²SCAN", "starting_structure": "a calculated one from the Alexandria database"}, "values": {"magnetic_order": "none", "kind_of_order_is_decided_in_this_method": true, "net_moment_μB_per_formula_unit": 0.0}, "ground_state": {"method": "r²SCAN", "program": "dft", "energy_above_hull_meV_per_atom": 87}, "notes_on_the_results": {"notes": ["No lower state came from starting with parallel or opposed spins.", "The ground state's Fermi level lies about 0.5 eV below a gap of about 1.0 eV, with 1 hole between them for every 11 atoms."]}}